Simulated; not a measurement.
{"formula": "TiNb2C3", "space_group": "C2/m", "property": "relaxed structure and formation energy", "method": {"name": "r²SCAN", "program": "dft", "known_error": "On alloys and other crystals with few anions or none in our tests, it missed measured formation enthalpies by 0.05 eV per atom and volumes by 1.5% on average. Its competing phases and elements may have used any of our builds. Put on one zero, their energies agreed within 0.13 meV per atom in nine of ten, but about one magnetic run in fifty ended in another state."}, "notes": ["A learned potential took the relaxation's first steps, and DFT finished it. No distortion of lower symmetry was looked for, except any that an order of spins or orbitals brings, so the crystal may be unstable against one.", "The hull is built from a list of measured and predicted phases of these elements, in the same method. Most of those were relaxed by a learned potential and then loosely by DFT, which in a few left the potential's cell as it was.", "In our tests the cohesive energies of 22 transition metals missed by 0.4 eV per atom on average, and a compound carries its elements' errors in proportion.", "The states at the Fermi level are averaged over about 0.1 eV.", "A label such as Nb1 counts that element's sites, in the structure's order.", "The formation energy is relative to ω-Ti (lower in r²SCAN than its usual form), bcc Nb and graphite.", "Our list of phases has no other structure of this formula, so none was compared."], "values": {"formation_energy_eV_per_atom": -0.78, "energy_above_hull_meV_per_atom": 0, "cohesive_energy_eV_per_atom": 7.51, "band_gap_eV": 0.0, "states_at_fermi_level_per_eV_per_atom": 0.31, "unenhanced_sommerfeld_coefficient_mJ_per_K2_per_mol_of_atoms": 0.73, "density_g_per_cm3": 6.85, "volume_Å3_per_atom": 10.9, "magnetic_order": "none", "dimensions_of_bonding": 3, "is_polar": false, "nearest_neighbours_Å": {"Ti–C": 2.19, "Nb–C": 2.2}, "neighbours": {"Ti": "6 C (4 at 2.19 and 2 at 2.20 Å), 9 Nb (3 at 3.13 and 6 at 3.14 Å) and 3 Ti (2 at 3.13 and 1 at 3.14 Å) [TiC₆ octahedron]", "Nb1": "6 C at 2.22 Å, 6 Ti (2 at 3.13 and 4 at 3.14 Å) and 6 Nb at 3.14 Å [NbC₆ octahedron]", "Nb2": "6 C (2 at 2.21 and 4 at 2.24 Å), 8 Nb (2 at 3.12 and 6 at 3.14 Å) and 4 Ti at 3.14 Å [NbC₆ octahedron]", "Nb3": "6 C (2 at 2.20, 2 at 2.24 and 2 at 2.25 Å), 8 Nb (3 at 3.12, 4 at 3.14 and 1 at 3.17 Å) and 4 Ti (2 at 3.13 and 2 at 3.14 Å) [NbC₆ octahedron]", "C1": "2 Ti at 2.20 Å and 4 Nb (1 at 2.21, 1 at 2.22 and 2 at 2.25 Å)", "C2": "2 Ti at 2.19 Å and 4 Nb (1 at 2.20, 1 at 2.22 and 2 at 2.24 Å)"}, "lowest_mixture_of_other_formulas": [{"formula": "TiNbC2", "space_group": "I4_1/amd", "share_of_atoms": 0.667, "formation_energy_eV_per_atom": -0.846, "structure_is_from": "our own calculations"}, {"formula": "Nb6C5", "space_group": "C2/m", "share_of_atoms": 0.306, "formation_energy_eV_per_atom": -0.699, "structure_is_from": "the Materials Project"}, {"formula": "C", "share_of_atoms": 0.028}], "energy_above_that_mixture_meV_per_atom": -2}, "structure": {"cell": {"a": 5.43, "b": 9.408, "c": 5.429, "beta": 109.45}, "sites": [["Ti", "4g", 0, 0.3332, 0], ["Nb", "2a", 0, 0, 0], ["Nb", "2d", 0, 0.5, 0.5], ["Nb", "4h", 0, 0.1685, 0.5], ["C", "4i", 0.2552, 0, 0.7534], ["C", "8j", 0.2494, 0.3314, 0.7545]], "relaxed_in": "r²SCAN", "before_relaxation": {"source": "a calculated one from the Alexandria database", "space_group": "C2/m", "cell": {"a": 5.457, "b": 9.442, "c": 5.449, "beta": 109.33}, "sites": [["Ti", "4g", 0, 0.333, 0], ["Nb", "2a", 0, 0, 0], ["Nb", "2d", 0, 0.5, 0.5], ["Nb", "4h", 0, 0.1684, 0.5], ["C", "4i", 0.256, 0, 0.7544], ["C", "8j", 0.2495, 0.331, 0.7555]]}}, "notes_on_the_results": {"notes": ["Through its 6 C, Ti shares edges with 3 Ti and 9 Nb, and corners with 6 Nb. Through its 6 C, Nb1 shares edges with 6 Ti and 6 Nb, and corners with 6 Nb (Nb–C–Nb 178 to 179°). Through their 6 C, Nb2 and Nb3 each share edges with 4 Ti and 8 Nb, and corners with 4 Ti and 2 Nb (Nb–C–Nb 178 to 179°).", "The relaxed crystal is itself among the listed phases, one from Alexandria.", "No lower state came from starting with parallel spins."]}, "run_times": {"relaxation_and_ground_state": ["The learned potential PET-MAD, first guess at the structure, which DFT may not use (12 atoms): 11 s on 4 vCPUs (Intel Xeon).", "r²SCAN single point, 2 runs (12 atoms): 9 s (80 k-points, spin-polarised) and 13 s (294 k-points, light settings) on 4 vCPUs (AMD EPYC).", "r²SCAN single point, 3 runs (12 atoms): from 8 s (9×9×9 k-mesh) to 9 s (294 k-points, spin-polarised, light settings) on 16 vCPUs (AMD EPYC), summing to 25 s.", "r²SCAN relaxation, 2 runs (12 atoms, 4 steps): 9 s (288 k-points) and 16 s (9×9×9 k-mesh) on 16 vCPUs (AMD EPYC).", "r²SCAN single point with band energies (12 atoms, 7×7×7 k-mesh, bands at 476 k-points): 13 s on 16 vCPUs (AMD EPYC).", "Together these used 19 vCPU-minutes."]}}